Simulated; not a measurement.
{"formula": "Cs3As", "space_group": "P6_3cm", "property": "an insulator's optical gap, which is its quasiparticle gap less the exciton's binding", "method": {"name": "G₀W₀ with the Wannier–Mott model, starting from the crystal as relaxed in r²SCAN+rVV10", "program": "dft", "as_run": ["Optical gap by G₀W₀, with the Wannier–Mott model in place of the Bethe–Salpeter equation, in the DFT code, from r²SCAN's states on its structure from r²SCAN+rVV10. Spin–orbit coupling, phonons and the ions' screening are left out."], "by_quantity": ["optical gap: G₀W₀ and the Wannier–Mott model, for the lowest exciton, which may be dark or indirect; with the binding by the Wannier–Mott model"], "in_general": "The lowest singlet exciton's binding energy is taken off G₀W₀'s gap from r²SCAN, which copper can make 1 eV too low. Spin–orbit coupling, phonons and the ions' screening are left out. The result missed 45 measured optical gaps above 3 eV by 0.4 eV on average, against HSE06's 0.8. It was 0.3 eV too high in d⁰ and f⁰ oxides under 5 eV, probably partly because our basis is incomplete, and averaged 0.3 too low above 5 eV. The DFT code calculates the quasiparticle levels and solves the equation. Our own scripts extrapolate both in k-points and basis, subtract the binding from the gap, and use the Wannier–Mott formula for an exciton that is too wide.", "caveats": ["No parameter was fitted to measurement, but r²SCAN is G₀W₀'s usual start here because it came nearest to measured gaps in tests, which may have included this crystal."]}, "notes": ["Optical gap by G₀W₀, with the Wannier–Mott model in place of the Bethe–Salpeter equation, in the DFT code, from r²SCAN's states on its structure from r²SCAN+rVV10. Spin–orbit coupling, phonons and the ions' screening are left out."], "caution": "Some of these results are doubtful; see the notes after them.", "structure": {"cell": {"a": 10.652, "c": 11.097}, "sites": [["Cs", "2a", 0, 0, 0], ["Cs", "4b", "1/3", "2/3", 0.1554], ["Cs", "6c", 0.29, 0, 0.2556], ["Cs", "6c", 0.3705, 0, 0.926], ["As", "6c", 0.3271, 0, 0.5894]], "relaxed_in": "r²SCAN+rVV10", "starting_structure": "a measured one from the Crystallography Open Database"}, "values": {"optical_gap_by_G₀W₀_and_the_Wannier–Mott_model_in_eV": "0.73 (with the binding by the Wannier–Mott model)", "energy_of_the_lowest_direct_exciton_by_G₀W₀_and_the_Wannier–Mott_model_in_eV": 0.78, "excess_of_the_least_direct_gap_over_the_band_gap_by_G₀W₀_before_the_exciton_in_eV": 0.05, "binding_energy_of_the_exciton_that_the_optical_gap_counts_in_eV": "0.07 (by the Wannier–Mott model)", "band_gap_by_G₀W₀_before_the_exciton_in_eV": 0.8, "is_found_to_have_a_dark_or_weak_lowest_exciton_with_no_bright_line_within_0.4_eV_(counted_as_no_if_its_brightness_isn't_calculated)": false}, "notes_on_the_results": {"notes": ["Band gap by G₀W₀: 0.80 eV, indirect, from M to Γ. The least direct gap is 0.85 eV, at Γ. Other k-points, in another valley or along a flat band, lie so near an edge in energy that whether the gap is direct is too close to tell. Taken at face value, the valence band is 0.02 eV lower at A than at M.", "The exciton is too wide for the equation's k-meshes, so its binding there isn't settled. The Wannier–Mott model stands in, with r²SCAN's masses and an electronic permittivity of 6.91 by perturbation theory. It gives a binding energy of 0.07 eV. The exciton's brightness isn't calculated.", "Optical gap: 0.73 eV, with a numerical error of about 0.07 eV. The binding energy is taken off the band gap, which lies a little under the least direct one."], "on_the_method": {"caveats": ["The exciton is too wide for the equation's k-meshes, so its binding there isn't settled. The Wannier–Mott model stands in, with r²SCAN's masses and an electronic permittivity of 6.91 by perturbation theory. It gives a binding energy of 0.07 eV."], "uncertainty_of_the_calculation": {"optical gap": "0.07 eV"}}}, "run_times": {"this_calculation": ["G₀W₀@r²SCAN quasiparticle energies with their ground state, 3 runs (24 atoms): from 20 s (1 k-point, 2,602 bands, 100 eV screening cutoff) to 2.3 min (1 k-point, 2,790 bands, 105 eV screening cutoff) on 16 vCPUs (AMD EPYC), summing to 3.4 min.", "G₀W₀@r²SCAN quasiparticle energies with their ground state, 4 runs (24 atoms): from 69 s (2×2×2 k-mesh, 2,602 bands, 100 eV screening cutoff) to 15 min (1 k-point, 10,507 bands, 260 eV screening cutoff) on 60 vCPUs (AMD EPYC), summing to 23 min.", "r²SCAN+rVV10 single point with band energies (24 atoms, 3×3×3 k-mesh, bands at 5 k-points): 28 s on 16 vCPUs (Intel Xeon).", "r²SCAN single point (24 atoms, 18 k-points): 66 s on 4 vCPUs (Intel Xeon).", "r²SCAN single point (24 atoms, 4×4×4 k-mesh): 15 s on 16 vCPUs (AMD EPYC).", "r²SCAN single point with band energies, 4 runs (24 atoms): from 20 s (3×3×3 k-mesh, bands at 19 k-points) to 79 s (4×4×4 k-mesh, bands at 53 k-points) on 16 vCPUs, summing to 2.8 min.", "r²SCAN DFPT permittivity and Born charges with their ground state (24 atoms, 5×5×5 k-mesh, 6×6×6 k-mesh for the field's response in a reduced basis): 7.4 min on 32 vCPUs (AMD EPYC).", "BSE@r²SCAN singlet and triplet excitons with their ground state and RPA screening, 4 runs (24 atoms, 18 valence and 4 conduction bands, 876 empty bands in the screening, 50 eV screening cutoff): from 2.6 min (2×2×2 k-mesh) to 12 min (3×3×3 k-mesh) on 16 vCPUs, summing to 28 min.", "Together these used 36 vCPU-hours."]}}